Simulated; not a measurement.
{"fragment": "Al(iPr-amd)(CH3)", "formula": "AlC9H20N2", "abbreviations": {"iPr-amd": "N,N'-diisopropylacetamidinate, C8H17N2"}, "face": "Ni₂Al₃(10-11)", "about": "Part of a network of reactions for the thermal atomic layer deposition of Ni2Al3 on itself. The slab was cut from the crystal at rev-vdW-DF2's lattice (a = 4.023, c = 4.895 Å), and is 8.5 Å thick, with its lowest 56% of atoms held and Al outermost. In rev-vdW-DF2 it had the lowest surface energy of 27 endings of 9 low-index faces that aren't polar, each in its smallest cell, at chemical potentials midway between those of the film's equilibria with its two neighbouring solids. In rev-vdW-DF2's tests of this slab with Cl, CO and an adatom, a finer k-mesh than the energies' moved an energy of adsorption by up to 0.01 eV (0.9%), a wider cell (where the site was the same) by 0.01 eV (0.9%), and more held layers by 0.04 eV (2.9%), where the percentages are of those energies' mean size.", "method": "Plane-wave PAW DFT. rev-vdW-DF2 made the structures and vibrations, from starts that learned potentials proposed, and r²SCAN+rVV10, optB88-vdW and RPBE are single points on those structures. optB88-vdW is close kin to rev-vdW-DF2, so their agreement shows little, and RPBE has no dispersion, so it binds large fragments too weakly. A star marks what is adsorbed. Each fragment is alone in its cell on a clean face, where a film that grows is crowded and rough. Energies are electronic, with no zero-point energy unless they say so. The slab is Al96Ni48, with its lowest 80 atoms held, in a cell of 1.93 nm² by 27.5 Å, with a dipole correction. Its k-mesh is 2×2 shifted for structures and 3×3 for energies, which are extrapolated from a Gaussian smearing of 0.2 eV. Each energy had a search for lower electronic states. rev-vdW-DF2's also tested for a magnet, and the other methods have spin only where it found one. Free molecules and solids were relaxed in rev-vdW-DF2 too, in cells and meshes of their own, and each method has one cutoff for them and the slab. Atoms count as bonded within 1.22 times the sum of their covalent radii plus 0.1 Å, and hollows of different stacking aren't told apart. Wavenumbers are with the slab held still, so by the reduced mass the stretch of a bond to one of its atoms is too low, by up to about half where that atom is much the lighter.", "search": "The learned potential PET-MAD relaxed 112 starts, which were made by docking it at random sites. It then tried 96 changes to the lowest. Another learned potential relaxed 144 more starts. DFT relaxed 3 of the proposed structures.", "known_errors": ["Against 9 binding energies of H, O and small molecules on Ru, Rh and Ir, derived from measurements, the mean absolute error was 0.33 eV (29% of the mean size) in rev-vdW-DF2, 0.49 (43%) in r²SCAN+rVV10, 0.33 (29%) in optB88-vdW and 0.29 (25%) in RPBE. In rev-vdW-DF2, all of them were too strong. RPBE's error is mostly that of NH₃ and two alkanes, which it binds too weakly or not at all. In rev-vdW-DF2, 7 differences between them of over 0.2 eV (0.61 on average) were 25% off, and 100% had the right sign. So rev-vdW-DF2 missed our pass mark (0.2 eV and 25%, with differences under 50% off and 85% right in sign). Trends between faces are barely tested. No measured case had a halogen, a precursor or a large ligand, or was on Mo or a compound.", "In all 26 whole reactions that were checked against tabulated enthalpies (of metal halides, carbonyls and RuO₄), all four methods put the way from the gaseous precursor to the film too far uphill, by a mean 1.6 to 1.9 eV a molecule (47% to 57% of the mean size). Their spread doesn't show this error, and how it's shared among the steps is unknown.", "A random 75 early fragments were searched again, about three times as hard and from another seed. In rev-vdW-DF2 that found a state over 0.1 eV lower (3% of a mean formation energy) in 6 of them, by at most 0.8 eV. The larger ones among them had had about 50 to 65 starts on PET-MAD, where later ones have 112."], "first_starts_that_became_something_else_on_PET-MAD": {"Al(iPr-amd)* + CH3*": 3}, "formation_energy_eV": {"reaction": "Al(solid) + 9 CH4(g) + 2 NH3(g) → Al(iPr-amd)(CH3)* + 11 H2(g)", "rev-vdW-DF2": 4.25, "r²SCAN+rVV10": 5.1, "optB88-vdW": 3.83, "RPBE": 8.05, "range": "4.22 eV, 80% of their mean size (1.27 eV without RPBE)", "signs": "agree"}, "in_rev-vdW-DF2": {"bonded": "Al to 3 Al; C to 1 Al; N to 1 Al (×2)", "bonds_to_the_slab_Å": {"Al1–Al(s)": [2.54, 3.05, 3.06], "C10–Al(s)": [2.07], "N11–Al(s)": [2.02], "N22–Al(s)": [2.02]}, "own_bonds_Å": {"Al1–C2": 1.98, "Al1–C10": 2.52, "C6–C10": 1.52, "Al1–N11": 1.98, "C10–N11": 1.57, "N11–C12": 1.5, "C12–C14": 1.53, "C12–C18": 1.53, "Al1–N22": 1.98, "C10–N22": 1.57, "N22–C23": 1.5, "C23–C25": 1.53, "C23–C29": 1.53}, "bader_charge_e": "not given, as its basins were doubtful", "work_function_eV": {"clean": 3.88, "with_it": 3.44}, "largest_move_of_a_slab_atom_Å": 0.35, "poses_and_their_eV_above_it_on_the_structures_mesh": [["Al to 3 Al; C to 1 Al; N to 1 Al (×2)", 0.0], ["Al to 3 Al; C to 1 Al; N to 1 Al (×2)", 0.09], ["Al to 3 Al; C to 1 Al; N to 1 Al (×2)", 0.54]], "structure_Å": "Al1 0.00 0.00 2.31; C2 -0.91 0.63 3.96; H3 -1.95 0.27 3.99; H4 -0.96 1.73 3.98; H5 -0.42 0.30 4.90; C6 2.94 -1.99 3.16; H7 3.98 -1.64 3.05; H8 2.99 -3.09 3.05; H9 2.62 -1.77 4.19; C10 2.07 -1.40 2.06; N11 0.58 -1.88 2.14; C12 0.20 -2.83 3.24; H13 0.69 -2.48 4.16; C14 0.59 -4.29 3.00; H15 1.63 -4.42 2.66; H16 -0.08 -4.73 2.23; H17 0.45 -4.88 3.91; C18 -1.31 -2.79 3.49; H19 -1.86 -3.15 2.61; H20 -1.68 -1.78 3.74; H21 -1.56 -3.46 4.33; N22 1.96 0.16 2.14; C23 2.70 0.87 3.24; H24 2.56 0.28 4.17; C25 4.21 1.03 3.00; H26 4.71 0.12 2.66; H27 4.38 1.82 2.24; H28 4.70 1.38 3.92; C29 2.11 2.26 3.48; H30 2.64 2.74 4.32; H31 2.25 2.90 2.60; H32 1.05 2.23 3.73; Al(s) -0.66 0.44 -0.10; Al(s) -0.05 -2.26 0.25; Al(s) 2.07 0.89 0.25; Al(s) 2.77 -1.86 0.16"}, "run_times": ["a search for a fragment's poses with the learned potential PET-MAD (176 atoms): 1,524 s on 16 vCPUs (AMD EPYC).", "relaxations with a learned potential, and not DFT (176 atoms): 56 s on one shared H100.", "rev-vdW-DF2 relaxation of a slab, 4 runs (144 to 176 atoms): 128 to 841 s each on 16 vCPUs (AMD EPYC, Intel Xeon).", "rev-vdW-DF2 single point on a slab, with a search for lower electronic states, 2 runs (144 atoms): 99 to 707 s each on 16 vCPUs (AMD EPYC, Intel Xeon).", "r²SCAN+rVV10 single point on a slab, with a search for lower electronic states, 2 runs (144 to 176 atoms): 380 to 734 s each on 16 vCPUs (Intel Xeon).", "optB88-vdW single point on a slab, with a search for lower electronic states, 2 runs (144 to 176 atoms): 102 to 240 s each on 16 vCPUs (AMD EPYC, Intel Xeon).", "RPBE single point on a slab, with a search for lower electronic states, 2 runs (144 to 176 atoms): 76 to 98 s each on 16 vCPUs (AMD EPYC).", "a run of the DFT code that needed more memory (176 atoms): 301 s on 16 vCPUs (AMD EPYC).", "rev-vdW-DF2 single point on a slab, with a search for lower electronic states (176 atoms): 282 s on 32 vCPUs (AMD EPYC).", "rev-vdW-DF2 force constants of an adsorbate by finite differences in the DFT code, 6 runs (176 atoms): 1,102 to 3,282 s each on 16 vCPUs (AMD EPYC, Intel Xeon)."]}